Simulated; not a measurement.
{"formula": "Na3OsH7", "space_group": "P4_2/mnm", "property": "refractive index and optical absorption", "method": {"name": "r²SCAN by independent particles, moved to HSE06's gap, without excitons, local fields, phonons or spin–orbit coupling", "program": "dft", "known_error": "In our tests on 54 crystals with direct gaps over 1.2 eV, it missed the refractive index measured below the gap by 3% on average, while Abbe numbers were about a quarter too high, and absorption near the edge was often only half the measured."}, "notes": ["If p, d or f levels of Os form a band edge, spin–orbit coupling mixes them, which can brighten a weak or forbidden transition, though not one that parity forbids, and can shrink the spread between polarisations.", "If this gap lies between the filled and the empty d levels of Os, excitations within that shell can absorb light far below it.", "The onsets share the error of HSE06's gap. In our tests on 13 compounds of Ru, Rh or Os without moments, to which it gave under 2.3 eV, HSE06's gap was always wider than the measured one, by 0.35 eV on average.", "The remaining notes are on the crystal's structure and ground state.", "The gap in r²SCAN is typically 20 to 30% too narrow, by our tests.", "With spin–orbit coupling a gap in r²SCAN is usually too narrow, so it needn't be nearer the real one than the gap without."], "caution": "Some of these results are doubtful; see the notes after them.", "values": {"refractive_index_at_long_wavelengths": 1.81, "electronic_permittivity": 3.26, "refractive_index_at_589_nm": 1.85, "birefringence_at_long_wavelengths": 0.003, "birefringence_at_589_nm": 0.002, "abbe_number": 29, "onset_of_direct_absorption_at_1_per_μm_eV": 4.12, "onset_above_band_gap_eV": 0.2, "onset_of_direct_absorption_at_10_per_μm_eV": 5.06, "direct_absorption_at_589_nm_per_μm": 0, "efficiency_of_an_ideal_solar_cell_0.5_μm_thick_by_direct_absorption_percent": 0.0}, "structure": {"cell": {"a": 9.504, "c": 5.251}, "sites": [["Na", "4f", 0.117, 0.117, 0], ["Na", "8i", 0.2003, 0.4669, 0], ["Os", "4g", 0.2014, 0.7986, 0], ["H", "4g", 0.3256, 0.6744, 0], ["H", "8i", 0.0684, 0.675, 0], ["H", "8j", 0.2586, 0.2586, 0.2029], ["H", "8j", 0.3972, 0.3972, 0.3033]], "relaxed_in": "r²SCAN", "starting_structure": "a calculated one from the Materials Project"}, "ground_state": {"method": "r²SCAN", "program": "dft", "energy_above_hull_meV_per_atom": 0, "magnetic_order": "none"}, "notes_on_the_results": {"notes": ["Every transition is moved up by 0.88 eV, which makes the least direct gap 3.92 eV, as in HSE06. That is also its band gap.", "The transition across r²SCAN's least direct gap, at Γ, is forbidden or nearly so: its Kane energy 2|p|²/m is under 0.01 eV. The first transition at that point whose mean Kane energy is 1 eV or more lies 1.71 eV higher.", "Some polarisation reaches 1 per μm at 4.10 eV, and at 4.83 eV all of them do, a spread of 0.73 eV. By axis, it is first reached at 4.10 eV across c and 4.83 eV along c. In between, the strongest absorption falls back to 1.1 per μm, at 4.42 eV.", "Up to 11 eV, the mean ε₂, smoothed, has peaks of 0.64 at 5.1 eV, 4.4 at 6.7 eV, 5.9 at 7.8 eV and 5.6 at 8.3 eV.", "Spin–orbit coupling, which is left out, narrows the least direct gap by 0.13 eV, and may move the onsets by as much."]}, "run_times": {"this_property": ["HSE06 single point with band energies (44 atoms, 12 k-points, bands at 4 k-points): 31 s on 16 vCPUs (AMD EPYC).", "r²SCAN single point with independent-particle optics (44 atoms, 54 k-points, 132 empty bands): 8.6 min on 4 vCPUs (AMD EPYC).", "r²SCAN single point with independent-particle optics (44 atoms, 54 k-points, 1 k-point for the optics, 84 empty bands): 13 s on 16 vCPUs (AMD EPYC).", "Together these used 46 vCPU-minutes."]}}